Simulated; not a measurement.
{"formula": "KBr", "space_group": "Fm-3m", "property": "relaxed structure and formation energy", "method": {"name": "r²SCAN+rVV10", "program": "dft", "known_error": "On compounds with a large volume per atom in our tests, it missed measured formation enthalpies by 0.06 eV per atom and volumes by 1.7% on average. Its competing phases and elements may have used one too. Put on one zero, their energies agreed within 0.13 meV per atom in nine of ten, but about one magnetic run in fifty ended in another state."}, "notes": ["A learned potential took the relaxation's first steps, and DFT finished it. No distortion of lower symmetry was looked for, except any that an order of spins or orbitals brings, so the crystal may be unstable against one.", "The hull is built from a list of measured and predicted phases of these elements, in the same method. Most of those were relaxed by a learned potential and then loosely by DFT, which in a few left the potential's cell as it was.", "The formation energy is relative to bcc K and solid Br₂.", "The gap of a halide in r²SCAN+rVV10 is typically 25 to 35% too narrow, by our tests."], "caution": "Some of these results are doubtful; see the notes after them.", "structure": {"cell": {"a": 6.54}, "sites": [["K", "4a", 0, 0, 0], ["Br", "4b", 0.5, 0.5, 0.5]], "relaxed_in": "r²SCAN+rVV10", "before_relaxation": {"source": "a measured one from the Crystallography Open Database", "space_group": "Fm-3m", "cell": {"a": 6.6}, "sites": [["K", "4a", 0, 0, 0], ["Br", "4b", 0.5, 0.5, 0.5]]}}, "values": {"formation_energy_eV_per_atom": -1.98, "energy_above_hull_meV_per_atom": 0, "cohesive_energy_eV_per_atom": 3.18, "band_gap_eV": 5.05, "gap_is_direct": true, "least_direct_gap_eV": 5.05, "density_g_per_cm3": 2.83, "volume_Å3_per_atom": 34.97, "magnetic_order": "none", "dimensions_of_bonding": 3, "is_polar": false, "nearest_neighbours_Å": {"K–Br": 3.27}, "neighbours": {"K": "6 Br at 3.27 Å [KBr₆ octahedron]", "Br": "6 K at 3.27 Å"}, "lowest_mixture_of_other_formulas": [{"formula": "K6Br5", "space_group": "C2/m", "share_of_atoms": 0.733, "formation_energy_eV_per_atom": -1.762, "structure_is_from": "Alexandria"}, {"formula": "K3Br5", "space_group": "C2", "share_of_atoms": 0.267, "formation_energy_eV_per_atom": -1.442, "structure_is_from": "Alexandria"}], "energy_above_that_mixture_meV_per_atom": -303}, "measured": ["Measured at an unlisted temperature: a = 6.600 Å (Wyckoff, Crystal Structures, volume 1, 1963; COD 9008650). The relaxed volume is 2.7% smaller.", "The measured enthalpy of formation is −2.041 eV per atom, taken here to be of the form with space group Fm-3m (quoted on the web site chemlab.truman.edu). Measured enthalpies take bromine as liquid, and the calculation as solid.", "The measured band gap is 7.4 eV, at an unstated temperature, taken here to be of the form with space group Fm-3m (quoted by Aguado et al., arXiv:cond-mat/9809176, 1998).", "The measured optical gap is 6.7 eV, at an unstated temperature, from the lowest absorption peak, taken here to be of the form with space group Fm-3m (quoted by Onishi and Fu, arXiv:2406.06783, 2024).", "The measured bulk modulus is 15.4 GPa (quoted by Toher et al., arXiv:1611.05714, 2016).", "The measured isotropic shear modulus is 7.85 GPa (quoted by Toher et al., arXiv:1611.05714, 2016).", "The measured isotropic Poisson's ratio is 0.282 (quoted by Toher et al., arXiv:1611.05714, 2016).", "The measured hardness is 0.0686 GPa, on a crystal (Combes et al., Journal of the Optical Society of America, 1951).", "The measured longitudinal speed of sound is 3.08 km/s, at 298 K (quoted by Belomestnykh, 2004).", "The measured transverse speed of sound is 1.7 km/s, at 298 K (quoted by Belomestnykh, 2004).", "The measured melting point is 1007 K (quoted by Sangster and Pelton, Journal of Physical and Chemical Reference Data, 1987).", "The measured heat capacity is 26.15 J/(K·mol of atoms), at 300 K (quoted by Nath et al., arXiv:1603.06924, 2016).", "The measured standard entropy is 47.95 J/(K·mol of atoms), at 298 K (quoted by the CRC Handbook of Chemistry and Physics, 2000).", "The measured linear thermal expansion is 38.7 × 10⁻⁶/K, at room temperature (quoted by Li, Journal of Physical and Chemical Reference Data, 1976).", "The measured Grüneisen parameter is 1.45, at about 298 K (quoted by Hofmeister, Materials, 2021).", "The measured thermal conductivity of the lattice is 3.4 W/(m K), at 300 K (quoted by Toher et al., arXiv:1407.7789, 2014).", "The measured highest infrared-active phonon that isn't an LO mode is 115 cm⁻¹, at room temperature, by far-infrared transmission, on a film (Fuller, thesis, 1965).", "The measured static permittivity is 4.52, at 4.2 K (quoted by Li, Journal of Physical and Chemical Reference Data, 1976).", "The measured electronic permittivity is 2.34 (quoted by Onishi and Fu, arXiv:2406.06783, 2024).", "The measured refractive index is 1.539, for light of 1,701 nm, at 22 °C, on a single crystal (quoted by Ballard et al., University of Michigan Report 2389-11-S, 1959).", "The measured electron affinity is 0.9 eV, from photoelectric threshold and band gap (assessed by Timusk and Martienssen, Physical Review, 1962).", "The measured first step of the 4f–5d absorption, at the band's low-energy edge, of dilute Eu²⁺ in this crystal is 3.14 eV (assessed by Dorenbos, Journal of Materials Chemistry C, 2023).", "The measured Stokes shift of dilute Eu²⁺ in this crystal is 0.22 eV (assessed by Dorenbos, Journal of Materials Chemistry C, 2023).", "The measured 5d–4f emission of dilute Eu²⁺ in this crystal is 2.92 eV, as the absorption less the Stokes shift (assessed by Dorenbos, Journal of Materials Chemistry C, 2023).", "The measured elastic constants are C₁₁ = 40.9 ± 3.3 GPa and C₄₄ = 5.11 ± 0.4 GPa, extrapolated to 0 K, by ultrasonic pulse-echo overlap, on a single crystal (Feile et al., Physical Review B, 1982).", "A measured enthalpy of formation is usually for about 298 K, and from the elements in their standard states. It includes zero-point motion and the heat that the compound and its elements take up from 0 K, which a calculated formation energy leaves out.", "A measured gap includes the effects of vibrations and of spin–orbit coupling, which usually narrow it, and an optical one is lower again by the exciton's binding. Where the gap is indirect, a value that isn't said to be direct or indirect may be the lowest direct gap.", "Measured: band gap 7.4 eV.", "Measured: band gap 7.4 eV (rock salt, mostly low-temperature values).", "Measured: band gap 7.5 eV (rock-salt, approximate).", "Measured: band gap 7.5 eV.", "Measured: band gap 7.49 eV (NaCl structure).", "Measured: cohesive energy 142 kcal/mol (six-coordinate structure).", "Measured: cohesive energy 2.94 eV per atom (NaCl structure).", "Measured: cohesive energy 138.6 kcal/mol.", "Measured: density 2.7 g/cm³ (298 K).", "Measured: density 2.7505 g/cm³ (298 K).", "Measured: density 2.75 g/cm³ (cubic, specific gravity).", "Measured: formation enthalpy -393.9 kJ/mol, or -2.041 eV/atom (compiled standard enthalpy).", "Measured: formation enthalpy -394 kJ/mol (298 K).", "Measured: volume 35.94 Å³/atom (diffraction)."], "notes_on_the_results": {"notes": ["Learned potentials relaxed some other structures of this formula and put them higher, and DFT didn't calculate them, so one may still be lower. The nearest are in space groups P6_3/mmc and Pm-3m, and are estimated to lie about 25 and 45 meV per atom higher.", "The relaxed crystal is itself among the listed phases, one from the Materials Project, and the Materials Project or the COD lists a sample in its space group.", "No moments survive from a start with parallel spins.", "The band gap is direct, at Γ."]}, "run_times": {"relaxation_and_ground_state": ["r²SCAN+rVV10 single point, 2 runs (2 atoms): 3 s (8×8×8 k-mesh) and 4 s (5×5×5 k-mesh, spin-polarised) on 4 vCPUs (AMD EPYC).", "r²SCAN+rVV10 relaxation (2 atoms, 5×5×5 k-mesh, 5 steps): 6 s on 4 vCPUs (AMD EPYC).", "r²SCAN+rVV10 single point with band energies, 2 runs (2 atoms, 5×5×5 k-mesh): 3 s (bands at 2 k-points) and 5 s (bands at 47 k-points) on 4 vCPUs (AMD EPYC).", "Together these used 84 vCPU-seconds."]}}